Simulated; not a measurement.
{"formula": "BaAl2GeO6", "space_group": "C2/c", "property": "band gap under pressure", "method": {"name": "r²SCAN, from cells of slightly less and more volume with the shape and atoms relaxed, at 0 K", "program": "dft", "known_error": "In our tests of r²SCAN on nine mostly stiff crystals without moments, the gap's dE/d ln V was on average 1.0 eV from the measured one and its dE/dP 7 meV per GPa, though a soft crystal's error per GPa can be many times that."}, "notes": ["The remaining notes are on the crystal's structure and ground state.", "The gap in r²SCAN is typically 20 to 30% too narrow, by our tests."], "values": {"gap_slope_with_pressure_meV_per_GPa": 61.3, "gap_slope_with_log_volume_eV": -1.61, "least_direct_gap_slope_with_log_volume_eV": -2.01, "hydrostatic_bulk_modulus_GPa": 26.2}, "structure": {"cell": {"a": 8.97, "b": 11.464, "c": 5.766, "beta": 108.39}, "sites": [["Ba", "4e", 0, 0.1568, 0.25], ["Al", "8f", 0.2409, 0.4242, 0.1517], ["Ge", "4e", 0, 0.7031, 0.25], ["O", "8f", 0.0478, 0.3709, 0.026], ["O", "8f", 0.1532, 0.2056, 0.7321], ["O", "8f", 0.2019, 0.0135, 0.0861]], "relaxed_in": "r²SCAN", "starting_structure": "a calculated one from the Alexandria database"}, "ground_state": {"method": "r²SCAN", "program": "dft", "energy_above_hull_meV_per_atom": 54, "band_gap_eV": 4.75, "magnetic_order": "none"}, "notes_on_the_results": {"notes": ["With 2% less and more volume (steps of 0.02 in ln V), and the shape and atoms relaxed, the pressure changes by +0.51 and −0.53 GPa, which is a bulk modulus of 26.2 GPa. Each 1% of volume changes a by 1.21%, b by −0.10% and c by 0.10%, and the angles too.", "The r²SCAN gap changes by +32 meV when squeezed and by −33 meV when stretched, so dE/d ln V is −1.61 eV and dE/dP is 61.3 meV per GPa.", "The least direct gap changes by +40 meV when squeezed and by −40 meV when stretched, so its dE/d ln V is −2.01 eV and its dE/dP is 76.7 meV per GPa."]}, "run_times": {"this_property": ["r²SCAN relaxation in a fixed cell, 7 runs (20 atoms, 150 k-points): from 10 s (1 step) to 36 s (6 steps) on 16 vCPUs (AMD EPYC), summing to 2.3 min.", "r²SCAN single point with band energies, 3 runs (20 atoms, 36 k-points): from 6 s to 9 s (both of those: bands at 61 k-points) on 16 vCPUs (AMD EPYC), summing to 23 s.", "Together these used 43 vCPU-minutes."]}}